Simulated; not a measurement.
{"formula": "CaAu2GaSn", "space_group": "P4/nmm", "property": "relaxed structure and formation energy", "method": {"name": "r²SCAN", "program": "our DFT code", "known_error": "On alloys and other crystals with few anions or none in our tests, it missed measured formation enthalpies by 0.05 eV per atom and volumes by 1.5% on average. Its competing phases and elements may have used any of our builds. Put on one zero, their energies agreed within 0.13 meV per atom in nine of ten, but about one magnetic run in fifty ended in another state."}, "notes": ["A learned potential took the relaxation's first steps, and DFT finished it. No distortion of lower symmetry was looked for, except any that an order of spins or orbitals brings, so the crystal may be unstable against one.", "The values with spin–orbit coupling rest on a further run, with no atom moved. All the others leave it out. In our tests on six compounds, our DFT code and VASP differed by 0.01 eV per atom on average in the coupling's effect on the formation energy.", "The hull is built from a list of measured and predicted phases of these elements, in the same method. Most of those were relaxed by a learned potential and then loosely by DFT, which in a few left the potential's cell as it was.", "In our tests the cohesive energies of 22 transition metals missed by 0.4 eV per atom on average, and a compound carries its elements' errors in proportion.", "The states at the Fermi level are averaged over about 0.1 eV.", "A label such as Au1 counts that element's sites, in the structure's order.", "The formation energy is relative to fcc Ca, fcc Au, α-Ga and grey Sn.", "Our list of phases has no other structure of this formula, so none was compared.", "r²SCAN puts grey tin, the reference for Sn, about 0.1 eV per atom too far below white tin, the metal (against the real difference in Mehl et al., arXiv:2010.07168). So a metal's formation energy can be about 0.1 eV too high for each Sn atom, as our fit to measured intermetallics also finds, with a wide scatter. That changes its energy above the hull only where elemental Sn is a competing phase."], "structure": {"origin_choice": 2, "cell": {"a": 4.503, "c": 10.949}, "sites": [["Ca", "2c", 0.25, 0.25, 0.231], ["Au", "2a", 0.75, 0.25, 0], ["Au", "2c", 0.25, 0.25, 0.658], ["Ga", "2c", 0.25, 0.25, 0.8833], ["Sn", "2b", 0.75, 0.25, 0.5]], "relaxed_in": "r²SCAN", "before_relaxation": {"source": "a calculated one from the Open Quantum Materials Database", "space_group": "P4/nmm", "origin_choice": 2, "cell": {"a": 4.569, "c": 11.031}, "sites": [["Ca", "2c", 0.25, 0.25, 0.23], ["Au", "2a", 0.75, 0.25, 0], ["Au", "2c", 0.25, 0.25, 0.6589], ["Ga", "2c", 0.25, 0.25, 0.885], ["Sn", "2b", 0.75, 0.25, 0.5]]}}, "values": {"formation_energy_eV_per_atom": -0.55, "energy_above_hull_meV_per_atom": 24, "cohesive_energy_eV_per_atom": 3.56, "band_gap_eV": 0.0, "states_at_fermi_level_per_eV_per_atom": 0.4, "unenhanced_sommerfeld_coefficient_mJ_per_K2_per_mol_of_atoms": 0.95, "density_g_per_cm3": 9.31, "volume_Å3_per_atom": 22.2, "magnetic_order": "none", "formation_energy_with_spin_orbit_eV_per_atom": -0.563, "band_gap_with_spin_orbit_eV": 0.0, "states_at_fermi_level_with_spin_orbit_per_eV_per_atom": 0.38, "dimensions_of_bonding": 3, "is_polar": false, "nearest_neighbours_Å": {"Au–Ga": 2.47, "Au–Sn": 2.84, "Ca–Au": 3.39}, "neighbours": {"Ca": "8 Au (4 at 3.39 and 4 at 3.41 Å), 4 Ga at 3.42 Å and 4 Sn at 3.71 Å", "Au1": "4 Ga at 2.59 Å, 4 Au at 3.18 Å and 4 Ca at 3.39 Å [distorted cuboctahedron]", "Au2": "1 Ga at 2.47 Å, 4 Sn at 2.84 Å and 4 Ca at 3.41 Å", "Ga": "5 Au (1 at 2.47 and 4 at 2.59 Å) and 4 Ca at 3.42 Å", "Sn": "4 Au at 2.84 Å, 4 Sn at 3.18 Å and 4 Ca at 3.71 Å [distorted cuboctahedron]"}, "lowest_mixture_of_other_formulas": [{"formula": "CaAuSn", "space_group": "Pnma", "share_of_atoms": 0.48, "formation_energy_eV_per_atom": -0.802, "structure_is_from": "the Materials Project"}, {"formula": "CaAu3Ga", "space_group": "Pa-3", "share_of_atoms": 0.2, "formation_energy_eV_per_atom": -0.614, "structure_is_from": "the Materials Project"}, {"formula": "Au2Ga2Sn", "space_group": "P6_3/mmc", "share_of_atoms": 0.2, "formation_energy_eV_per_atom": -0.197, "structure_is_by_analogy": true}, {"formula": "AuGa2", "space_group": "Fm-3m", "share_of_atoms": 0.12, "formation_energy_eV_per_atom": -0.225, "structure_is_from": "the Materials Project"}], "energy_above_that_mixture_meV_per_atom": 24}, "notes_on_the_results": {"notes": ["No lower state came from starting with parallel spins."]}, "run_times": {"relaxation_and_ground_state": ["The learned potential PET-MAD, first guess at the structure, which DFT may not use (10 atoms): 12 s on 4 vCPUs (Intel Xeon).", "Our DFT code, r²SCAN single point, 5 runs (10 atoms): from 11 s (144 k-points, light settings) to 23 s (384 k-points) on 4 vCPUs (AMD EPYC), summing to 79 s.", "Our DFT code, r²SCAN relaxation (10 atoms, 192 k-points, 5 steps): 10 s on 16 vCPUs (AMD EPYC).", "Our DFT code, r²SCAN single point with band energies (10 atoms, 196 k-points, bands at 121 k-points): 11 s on 16 vCPUs (AMD EPYC).", "Our DFT code, r²SCAN single point with density of states (10 atoms, 147 k-points, 1,176-point k-mesh for the density of states): 10 s on 16 vCPUs (AMD EPYC).", "Our DFT code, r²SCAN+SOC single point with density of states (10 atoms, 147 k-points, 1,176-point k-mesh for the density of states): 37 s on 16 vCPUs (AMD EPYC).", "Together these used 24 vCPU-minutes."]}}